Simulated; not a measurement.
{"formula": "Sr3TiO5", "space_group": "I4/mcm", "property": "orbital make-up of the electronic states", "method": {"name": "r²SCAN, with Löwdin's projections of the states", "program": "our DFT code", "known_error": "In our tests on 61 crystals, our DFT code and VASP agreed within 0.05 eV on a centre and 1 point on a share nine times in ten, but another choice of orbitals often changes a share by 10 to 60% of itself, and typically moves a centre by 0.1 eV, or by 0.3 for an early metal's d and 0.7 for a metal's p."}, "notes": ["Our DFT code projects the states on free atoms' orbitals, made orthogonal by Löwdin's method, and our own script averages over energy, so counts and shares are approximate.", "A shell's centre is the mean energy of the middle 80% of its filled states, over all its element's atoms, and its marks are the means around their 10% and 90% points. Its count includes its share of the bonds, so a formally empty shell has one too.", "What a shell has below the lowest energy that is counted, as in the 2s bands of N, O and F, is left out, so its count can be short.", "Energies are from the valence-band top, and states are counted down to −12 eV. A shell may have gaps between its marks, so its centre is a mean and needn't be a level. Weight in a distant band can pull a mark far out, and the centre too.", "The shares of the highest filled and the lowest empty state are means over any states that are degenerate with them. Those within 0.3 eV can differ, since a flatter band nearby can outweigh that state.", "The rest of the states lies in shells that aren't named, such as most elements' outer s, or in no orbital, as between the atoms. Most metals' empty p shells aren't projected on, so their neighbours' counts and shares take in part of that weight.", "The empty d shell of Sr is projected on for the shares, and not for the counts.", "The d shell of Sr is wide enough to take in part of the neighbours' states, so its weight in the filled states can be too high.", "The remaining notes are on the crystal's structure and ground state.", "In a wide-gap oxide of Ti, V, Nb, Ta, Mo or W, the gap in r²SCAN is typically 0 to 15% below the measured edge of absorption, by our tests."], "structure": {"cell": {"a": 6.897, "c": 11.448}, "sites": [["Sr", "4a", 0, 0, 0.25], ["Sr", "8h", 0.1791, 0.6791, 0], ["Ti", "4b", 0, 0.5, 0.25], ["O", "4c", 0, 0, 0], ["O", "16l", 0.1453, 0.6453, 0.3474]], "relaxed_in": "r²SCAN", "starting_structure": "a calculated one from the Alexandria database"}, "values": {"filled_shells": {"Ti 3d": {"electrons_per_atom": 2.2, "centre_eV": -3.69, "lower_mark_eV": -4.2, "upper_mark_eV": -3.1}, "O 2p": {"electrons_per_atom": 5.2, "centre_eV": -2.57, "lower_mark_eV": -3.9, "upper_mark_eV": -0.5}}, "shares_within_0.3_eV_of_the_valence_band_top_percent": {"O 2p": 90, "Sr 4d": 6, "Ti 3d": 1, "the rest": 4}, "shares_within_0.3_eV_of_the_conduction_band_bottom_percent": {"Ti 3d": 53, "Sr 4d": 32, "O 2p": 10, "the rest": 5}, "shares_of_the_highest_filled_state_percent": {"O 2p": 92, "Sr 4d": 3, "the rest": 5}, "shares_of_the_lowest_empty_state_percent": {"Ti 3d": 48, "Sr 4d": 40, "O 2p": 10, "the rest": 3}}, "ground_state": {"method": "r²SCAN", "program": "our DFT code", "energy_above_hull_meV_per_atom": 64, "magnetic_order": "none"}, "run_times": {"this_property": ["Our DFT code, r²SCAN single point with density of states, 2 runs (18 atoms, 5×5×5 k-mesh, 10×10×10 k-mesh for the density of states): 20 s each on 16 vCPUs (AMD EPYC).", "Of these, the runs added for the analysis of the shells (methods run: r²SCAN) used 5.3 vCPU-minutes.", "Of these, the runs added for the analysis of the band edges (methods run: r²SCAN) used 5.3 vCPU-minutes.", "A calculation may also rest on runs that weren't added for it."]}}